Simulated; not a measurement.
{"formula": "Fe14CoGa", "space_group": "Cmmm", "property": "relaxed structure and formation energy", "method": {"name": "r²SCAN", "program": "dft", "known_error": "On magnetic metals in our tests, it missed measured formation enthalpies by 0.08 eV per atom and volumes by 2% on average. Its competing phases and elements may have used one too. Put on one zero, their energies agreed within 0.13 meV per atom in nine of ten, but about one magnetic run in fifty ended in another state."}, "notes": ["A learned potential took the relaxation's first steps, and DFT finished it. No distortion of lower symmetry was looked for, except any that an order of spins or orbitals brings, so the crystal may be unstable against one.", "The hull is built from a list of measured and predicted phases of these elements, in the same method. Most of those were relaxed by a learned potential and then loosely by DFT, which in a few left the potential's cell as it was.", "In our tests the cohesive energies of 22 transition metals missed by 0.4 eV per atom on average, and a compound carries its elements' errors in proportion.", "The states at the Fermi level are averaged over about 0.1 eV.", "A label such as Fe1 counts that element's sites, in the structure's order.", "The formation energy is relative to ferromagnetic bcc Fe, ferromagnetic fcc Co (lower in r²SCAN than its usual form) and α-Ga.", "Our list of phases has no other structure of this formula, so none was compared.", "r²SCAN puts the magnetic metals Cr, Fe and Co too low in energy beside many of their compounds, so one that has been made can seem unstable, most of all where that element is among its competing phases. In our tests, the formation energies of CoSb, Co₂P, Zr₂Co, HfCo₂, FeGe, FeSi and Cr₃Si lay about 0.1 to 0.2 eV per atom above measured ones, but those of Pt's alloys with Cr or Fe (CrPt₃, FePt, FePt₃ and Fe₃Pt) lay about as far below.", "r²SCAN can give a metal moments that are too large, or that the real one lacks, and can choose the wrong order."], "values": {"formation_energy_eV_per_atom": -0.062, "energy_above_hull_meV_per_atom": 6, "cohesive_energy_eV_per_atom": 4.62, "band_gap_eV": 0.0, "states_at_fermi_level_per_eV_per_atom": 0.45, "unenhanced_sommerfeld_coefficient_mJ_per_K2_per_mol_of_atoms": 1.07, "density_g_per_cm3": 8.02, "volume_Å3_per_atom": 11.78, "magnetic_order": "ferromagnetic", "kind_of_order_is_decided_in_this_method": true, "net_moment_μB_per_formula_unit": 38.48, "dimensions_of_bonding": 3, "is_polar": false, "nearest_neighbours_Å": {"Fe–Fe": 2.45, "Fe–Co": 2.47, "Fe–Ga": 2.48}, "neighbours": {"Fe1, Fe2 and Fe3": "14 Fe (8 at 2.45 to 2.50 and 6 at 2.84 to 2.89 Å)", "Fe4": "10 Fe (4 at 2.48, 4 at 2.86 and 2 at 2.89 Å), 2 Ga at 2.48 Å and 2 Co at 2.48 Å", "Fe5": "12 Fe (8 at 2.48 to 2.49 and 4 at 2.84 to 2.89 Å), 1 Ga at 2.83 Å and 1 Co at 2.87 Å", "Fe6": "11 Fe (6 at 2.45 to 2.50 and 5 at 2.81 to 2.86 Å), 1 Co at 2.47 Å and 1 Ga at 2.52 Å", "Co": "12 Fe (4 at 2.47, 4 at 2.48 and 4 at 2.87 Å) and 2 Ga at 2.89 Å", "Ga": "12 Fe (4 at 2.48, 4 at 2.52 and 4 at 2.83 Å) and 2 Co at 2.89 Å"}, "lowest_mixture_of_other_formulas": [{"formula": "Fe5Ga", "space_group": "C2/m", "share_of_atoms": 0.375, "formation_energy_eV_per_atom": -0.09, "structure_is_by_analogy": true}, {"formula": "Fe4Co", "space_group": "I4/mmm", "share_of_atoms": 0.312, "formation_energy_eV_per_atom": -0.109, "structure_is_from": "Alexandria"}, {"formula": "Fe", "share_of_atoms": 0.312}], "energy_above_that_mixture_meV_per_atom": 6}, "structure": {"cell": {"a": 5.782, "b": 8.077, "c": 8.07}, "sites": [["Fe", "2a", 0, 0, 0], ["Fe", "2b", 0.5, 0, 0], ["Fe", "4e", 0.25, 0.25, 0], ["Fe", "4f", 0.25, 0.25, 0.5], ["Fe", "8n", 0, 0.2467, 0.2503], ["Fe", "8o", 0.2573, 0, 0.2487], ["Co", "2c", 0.5, 0, 0.5], ["Ga", "2d", 0, 0, 0.5]], "relaxed_in": "r²SCAN", "before_relaxation": {"source": "a calculated one from the Alexandria database", "space_group": "Cmmm", "cell": {"a": 5.733, "b": 8.064, "c": 8.074}, "sites": [["Fe", "2a", 0, 0, 0], ["Fe", "2b", 0.5, 0, 0], ["Fe", "4e", 0.25, 0.25, 0], ["Fe", "4f", 0.25, 0.25, 0.5], ["Fe", "8n", 0, 0.2476, 0.2507], ["Fe", "8o", 0.2547, 0, 0.2469], ["Co", "2c", 0.5, 0, 0.5], ["Ga", "2d", 0, 0, 0.5]]}}, "notes_on_the_results": {"notes": ["The relaxed crystal is itself among the listed phases, one from Alexandria."]}, "run_times": {"relaxation_and_ground_state": ["The learned potential PET-OMat, first guess at the structure, which DFT may not use (16 atoms): 13 s on 4 vCPUs (AMD EPYC).", "r²SCAN single point, 2 runs (16 atoms): 20 s (48 k-points, spin-polarised) and 27 s (256 k-points, light settings) on 4 vCPUs (AMD EPYC).", "r²SCAN single point, 37 runs (spin-polarised): from 11 s (16 atoms, 256 k-points, light settings) to 88 s (16 atoms, 1,152 k-points) on 16 vCPUs (AMD EPYC), summing to 14 min.", "r²SCAN relaxation, 5 runs (16 atoms, spin-polarised): from 25 s (216 k-points, 4 steps) to 90 s (1,152 k-points, 4 steps) on 16 vCPUs (AMD EPYC), summing to 4.3 min.", "r²SCAN single point, 4 runs (16 atoms, 256 k-points, spin-polarised, light settings): 4.2 to 5.3 min each on 16 vCPUs (AMD EPYC), summing to 20 min.", "r²SCAN single point with band energies (16 atoms, 1,152 k-points, bands at 193 k-points, spin-polarised): 1.9 min on 16 vCPUs (AMD EPYC).", "Together these used 11 vCPU-hours."]}}